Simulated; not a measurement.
{"formula": "Ti3Rh2In3", "space_group": "P-62m", "property": "phonon-limited electrical resistivity", "method": {"name": "Harmonic phonons and their coupling to the electrons by linear response in r²SCAN, without spin–orbit coupling, and then the Boltzmann equation, whose result our own script scales to the converged plasma energy", "program": "dft", "known_error": "In our tests it gave 0.35 to 1.6 times the measured resistivities of 37 compounds, and typically 0.85 times."}, "notes": ["The mesh of phonons stands for a supercell 12 Å wide. The electrons' smearing of 0.4 eV, with which the phonons were calculated, can hide a weak charge-density wave. For the sums over the Fermi surface, the phonons and their coupling were interpolated onto a much denser mesh.", "The resistivity that is given without an axis is the inverse of the conductivity's mean over directions, the mean free path is a mean too, and the plasma energy a root mean square.", "In our tests on 20 superconductors, λ in r²SCAN was typically 1.5 times the value inferred from experiment."], "structure": {"cell": {"a": 7.276, "c": 3.069}, "sites": [["Ti", "3f", 0.4189, 0, 0], ["Rh", "2d", "1/3", "2/3", 0.5], ["In", "3g", 0.7635, 0, 0.5]], "relaxed_in": "r²SCAN", "starting_structure": "a calculated one from the Materials Project"}, "values": {"resistivity_300K_microohm_cm": 55, "resistivity_by_axis_300K_microohm_cm": {"a": 96, "c": 29}, "resistivity_rise_300K_percent_per_K": 0.37, "resistivity_77K_microohm_cm": 7.7, "resistivity_of_8nm_wire_along_best_of_three_axes_300K_microohm_cm": null, "current_weighted_mean_free_path_300K_nm": 5.6, "drude_lifetime_300K_fs": 14, "electronic_thermal_conductivity_by_wiedemann_franz_300K_W_per_m_K": 13, "plasma_energy_eV": 2.5, "plasma_energy_by_axis_eV": {"a": 1.7, "c": 3.6}, "root_mean_square_fermi_speed_1e6_m_per_s": 0.33, "states_of_both_spins_at_fermi_level_per_eV_per_atom": 0.39, "electron_phonon_coupling_lambda": 0.28, "transport_electron_phonon_coupling": 0.3, "phonon_energy_below_which_half_of_the_transport_coupling_lies_meV": 19, "phonon_energy_below_which_half_of_the_resistivity_at_77K_lies_meV": 16}, "ground_state": {"method": "r²SCAN", "program": "dft", "energy_above_hull_meV_per_atom": 0, "magnetic_order": "none"}, "notes_on_the_results": {"notes": ["In μΩ cm, the resistivity is 1207 times the transport coupling, λ_tr, over the square of the plasma energy in eV, times 0.95 for how fully 300 K excites the phonons, and times 1.01 for the rest: the current favours the states that scatter least, and the bands change within kT of the Fermi level. The rise with temperature and the value at 77 K are by Ziman's formula, which at 77 K lay 10 to 80% above the full Boltzmann equation in our tests.", "A square wire 8 nm wide along c, the best of three directions at right angles, would have 39.9 μΩ cm, if its walls scatter every electron diffusely. That isn't converged, so it isn't among the values.", "The mean free path isn't scaled to the converged plasma energy, and its convergence with the mesh for the Fermi surface wasn't checked. With an eighth of the points on the mesh for the Fermi surface, the resistivity comes out 1% lower, and changes by up to 3% along single directions, and the wire's differs by 41%. The density of states on the mesh for the Fermi surface is 3% below the converged one, so λ is probably about as much too low. The figure that is given for the states at the Fermi level is the converged one, and not the mesh's. The phonons' own mesh wasn't refined."]}, "run_times": {"this_property": ["r²SCAN single point, 2 runs (8 atoms): 4 s (128 k-points) and 31 s (784 k-points) on 4 vCPUs.", "r²SCAN relaxation (8 atoms, 300 k-points, 3 steps): 16 s on 4 vCPUs (Intel Xeon Platinum 8488C).", "r²SCAN DFPT electron–phonon coupling with its ground state, Boltzmann resistivity and Eliashberg equations (8 atoms, 432 k-points, 16-point q-mesh, 5,488-point fine k- and q-mesh): 27 min on 60 vCPUs (AMD EPYC).", "Together these used 27 vCPU-hours."]}}